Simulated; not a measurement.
{"property": "energy of a planar fault", "host": "SiC", "host_structure": "4H", "fault": "double Shockley stacking fault (6,2) on (0 0 0 1)", "condition": "2×10²⁰ free electrons per cm³", "series": ["The double Shockley stacking fault (6,2) on (0 0 0 1) in 4H-SiC, by free carriers"], "definition": "The energy is the excess over the perfect crystal, for each unit of the fault's area. The fault's numbers are Zhdanov's, counted towards the Si face. A negative energy means that the faulted crystal lies below the perfect one. The carriers have a uniform background of opposite charge in place of dopants, in the neutral crystal's lattice. The smearing weakens their binding, and a deep level can draw only on the carriers of this short cell.", "method": "r²SCAN, with plane waves and PAW, in a periodic cell of 40 atoms with no vacuum, and one fault in its 50 Å. The stacking defines the structure, so none was searched for. The atoms and the cell relaxed along the normal, keeping the threefold symmetry. The plane waves faded out smoothly about a cutoff of 390 eV, with Gaussian smearing of 0.1 eV, and energies are taken to zero width. It was relaxed on 17×17×1 (generalised) k-points, and its energy is on 33×33×3 (generalised). The DFT code's search for lower electronic states ran on each final structure, and included magnetic ones. HSE06, PBEsol and LDA repeated it as single points on r²SCAN's structures, at 390, 390 and 390 eV. The structures were scaled by 1.000 for PBEsol and 0.994 for LDA, which brings the pure host to that functional's own volume. HSE06 took the coarser mesh, and its energies add r²SCAN's change from that to the finer one. There is no spin–orbit coupling, and no vibration or temperature. Neighbours are listed out to 2.30 Å, or to 1.22 times the nearest one's distance if that is more.", "known_errors": "Against measured intrinsic, I2 and single Shockley faults in 20 semiconductors, the median error was 10% (6 mJ/m²) in r²SCAN, 11% in HSE06, 18% in PBEsol and 29% in LDA. r²SCAN missed by a factor of 1.7 to 4.6 in ZnO, where it was low, and in GaN, InN, BeO, ZnS and ZnSe, where it was high. Other stackings' energies weren't checked. Cells half as long again moved 14 faults' energies by 1.2 mJ/m² (0.5%) on average, and at most by 9 (2.5%). The effect of strain or of carriers hasn't been checked against measurements.", "fault_energy_mJ_per_m2": {"r2SCAN": -70.4, "HSE06": -65.0, "PBEsol": -49.3, "LDA": -52.0}, "agreement": "The methods agree on the sign. They span 21.1, or 36% of their mean size.", "at_the_fault_r2SCAN": {"energy_for_each_cell_of_the_plane_meV": -36.1, "area_of_that_cell_ang2": 8.2, "on_the_coarser_mesh_mJ_per_m2": -67.2, "expansion_along_the_normal_ang": -0.021, "layers_by_cubic_or_hexagonal_stacking": "chchchchccccchchchch", "nearest_inequivalent_atoms": [{"element": "C", "height_ang": -4.09, "stacking": "cubic", "neighbours_ang": "4 Si at 1.885", "bader_charge_e": -2.9}, {"element": "Si", "height_ang": -3.46, "stacking": "cubic", "neighbours_ang": "4 C at 1.885", "bader_charge_e": 2.89}, {"element": "C", "height_ang": -1.58, "stacking": "cubic", "neighbours_ang": "4 Si at 1.884", "bader_charge_e": -2.9}, {"element": "Si", "height_ang": -0.95, "stacking": "cubic", "neighbours_ang": "4 C at 1.885", "bader_charge_e": 2.89}, {"element": "C", "height_ang": 0.94, "stacking": "cubic", "neighbours_ang": "4 Si at 1.884", "bader_charge_e": -2.9}, {"element": "Si", "height_ang": 1.56, "stacking": "cubic", "neighbours_ang": "3 C at 1.883, 1 C at 1.891", "bader_charge_e": 2.89}, {"element": "C", "height_ang": 3.45, "stacking": "cubic", "neighbours_ang": "3 Si at 1.882, 1 Si at 1.891", "bader_charge_e": -2.9}, {"element": "Si", "height_ang": 4.07, "stacking": "cubic", "neighbours_ang": "3 C at 1.882, 1 C at 1.894", "bader_charge_e": 2.89}]}, "perfect_crystal_r2SCAN": {"space_group": "P6_3mc (186)", "unstrained_cell_to_which_the_indices_refer": {"a_ang": 3.078, "b_ang": 3.078, "c_ang": 10.076, "alpha": 90.0, "beta": 90.0, "gamma": 120.0}, "bulk_modulus_at_fixed_shape_and_sites_GPa": 227, "unstrained_gap_eV": 2.61, "atoms": [{"element": "C", "neighbours_ang": "3 Si at 1.883, 1 Si at 1.895", "bader_charge_e": -2.89}, {"element": "Si", "neighbours_ang": "3 C at 1.883, 1 C at 1.889", "bader_charge_e": 2.9}, {"element": "C", "neighbours_ang": "4 Si at 1.887", "bader_charge_e": -2.9}, {"element": "Si", "neighbours_ang": "3 C at 1.886, 1 C at 1.895", "bader_charge_e": 2.88}]}, "structure_r2SCAN": {"space_group": "R3m (160)", "cell_ang": [[3.078, 0.0, 0.0], [1.539, 2.665, 0.0], [-1.539, 0.888, 50.362]], "atoms_ang": ["Si 0.000 0.000 0.009", "C 1.539 2.665 1.898", "Si 1.539 0.888 2.529", "C 1.539 0.888 4.423", "Si 1.539 2.665 5.048", "C 1.539 2.665 6.935", "Si 3.078 1.777 7.568", "C 3.078 1.777 9.461", "Si 1.539 2.665 10.088", "C 1.539 2.665 11.973", "Si 1.539 0.888 12.608", "C 1.539 0.888 14.498", "Si 1.539 2.665 15.128", "C 1.539 2.665 17.011", "Si 3.078 1.777 17.648", "C 3.078 1.777 19.536", "Si 1.539 2.665 20.168", "C 1.539 2.665 22.050", "Si 1.539 0.888 22.682", "C 1.539 0.888 24.566", "Si 0.000 1.777 25.194", "C 0.000 1.777 27.081", "Si 1.539 2.665 27.705", "C 1.539 2.665 29.596", "Si 1.539 0.888 30.216", "C 1.539 0.888 32.110", "Si 0.000 1.777 32.734", "C 0.000 1.777 34.635", "Si 1.539 0.888 35.253", "C 1.539 0.888 37.147", "Si 1.539 2.665 37.774", "C 1.539 2.665 39.672", "Si 1.539 0.888 40.293", "C 1.539 0.888 42.184", "Si 0.000 1.777 42.813", "C 0.000 1.777 44.710", "Si 1.539 0.888 45.332", "C 1.539 0.888 47.222", "Si 1.539 2.665 47.852", "C 1.539 2.665 49.747"]}, "run_times": ["r²SCAN relaxation of the perfect crystal, in the DFT code (8 atoms): 12 s on 8 vCPUs (AMD EPYC).", "r²SCAN relaxation of a fault, with single points of it and of the perfect crystal, in the DFT code (40 atoms): 220 s on 16 vCPUs (AMD EPYC).", "HSE06 single points on r²SCAN's structures, in the DFT code (40 atoms): 33 s on one H200.", "PBEsol search for the perfect crystal's volume, in the DFT code (8 atoms): 4 s on 8 vCPUs (AMD EPYC).", "PBEsol single points on r²SCAN's structures, in the DFT code (40 atoms): 138 s on 16 vCPUs (AMD EPYC).", "LDA search for the perfect crystal's volume, in the DFT code (8 atoms): 5 s on 8 vCPUs (AMD EPYC).", "LDA single points on r²SCAN's structures, in the DFT code (40 atoms): 165 s on 16 vCPUs (AMD EPYC)."]}